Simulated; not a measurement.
{"formula": "MgCu3P2", "space_group": "C2/m", "property": "Bader charges", "method": {"name": "r²SCAN, with Bader's analysis of the density", "program": "our DFT code", "known_error": "In our tests on over 100 crystals, our DFT code's and VASP's mean charges of an element differed by 0.01 e in the median, and by about 0.3 e at most, in perchlorates, where our DFT code's match a calculation with all the electrons."}, "notes": ["Sites are numbered by element in the order of the structure's list, and are given only where an element's atoms differ by 0.05 e or more.", "A Bader charge is not an oxidation state: in a salt it's usually smaller, and in an alloy it also counts how the atoms share the space.", "Our own script averages the atoms' charges, and gives any maximum of the density on a bond between two like atoms of a non-metal or metalloid to those atoms.", "Electrons between the atoms, as in an electride, count as an atom's unless the density has a maximum there."], "structure": {"cell": {"a": 14.677, "b": 3.8, "c": 6.816, "beta": 116.87}, "sites": [["Mg", "4i", 0.1578, 0, 0.0542], ["Cu", "4i", 0.0531, 0, 0.3796], ["Cu", "4i", 0.317, 0, 0.5745], ["Cu", "4i", 0.3959, 0, 0.3059], ["P", "4i", 0.2028, 0, 0.7143], ["P", "4i", 0.4888, 0, 0.8289]], "relaxed_in": "r²SCAN", "starting_structure": "a calculated one from the Alexandria database"}, "values": {"mean_charges_e": {"Mg": 1.68, "Cu": 0.14, "P": -1.05}, "charges_of_unlike_sites_e": {"P1": -1.28, "P2": -0.82}, "mean_basin_volumes_Å3": {"Mg": 6.1, "Cu": 12.5, "P": 20.5}}, "ground_state": {"method": "r²SCAN", "program": "our DFT code", "energy_above_hull_meV_per_atom": 77, "magnetic_order": "none"}, "run_times": {"this_property": ["Our DFT code, r²SCAN single point with Bader charges (12 atoms, 512 k-points): 19 s on 16 vCPUs (Intel Xeon)."]}}